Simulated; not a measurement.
{"formula": "Sr4SeS3", "space_group": "P4/mmm", "property": "Seebeck coefficient against doping and temperature", "of": {"carriers": "holes"}, "method": {"name": "Boltzmann equation at a constant relaxation time, on r²SCAN's bands with spin–orbit coupling and without rVV10", "program": "The DFT code and BoltzTraP2 26.3.1", "known_error": "In our only tests with gaps over 1 eV in r²SCAN, on three oxides and TiCoSb, whose gaps reach 2.2 eV, it fell short of all 14 measured coefficients, typically by a third. Our checks add no k-points between the lines that a note describes, so a value can occasionally be off by several times what they show, above all where many bands cross near an edge, as in a supercell."}, "notes": ["Each mass is that of one parabolic band with as many holes and the same conductivity or Seebeck coefficient.", "The values without an axis are for grains of all orientations side by side.", "While one sign of carrier conducts, the coefficient depends on how the relaxation time changes with energy, and not on its length. The second set of values has scattering in proportion to the density of states, which in doped crystals missed measurements by more, nearly always falling short, and sometimes had the wrong sign.", "Doping only moves the Fermi level in the static crystal's bands, which is crude at 10²¹ per cm³. Phonon drag and polarons are left out, and whether the crystal can be so doped or so heated isn't calculated.", "The remaining notes are on the crystal's structure and ground state.", "The gap in r²SCAN+rVV10 is typically 20 to 30% too narrow, by our tests."], "caution": "Some of these results are doubtful; see the notes after them.", "values": {"net_doping_per_cm3": [1e+18, 1e+19, 1e+20, 1e+21], "seebeck_coefficient_microvolt_per_K": {"300 K": [482, 289, 125, 44], "600 K": [592, 395, 210, 89], "900 K": [665, 468, 278, 134]}, "seebeck_coefficient_with_scattering_by_density_of_states_microvolt_per_K": {"300 K": [413, 221, 73, 9], "600 K": [517, 321, 140, 23], "900 K": [579, 382, 192, 46]}, "seebeck_coefficient_by_axis_microvolt_per_K": {"a": {"300 K": [480, 286, 120, 41], "600 K": [585, 388, 203, 84], "900 K": [657, 460, 270, 129]}, "c": {"300 K": [522, 334, 186, 56], "600 K": [654, 457, 265, 108], "900 K": [718, 520, 325, 156]}}, "conductivity_over_relaxation_time_1e18_per_ohm_m_s": {"300 K": [0.036, 0.36, 3.1, 21], "600 K": [0.029, 0.29, 2.7, 20], "900 K": [0.025, 0.25, 2.4, 19]}, "conductivity_over_relaxation_time_by_axis_1e18_per_ohm_m_s": {"a": {"300 K": [0.051, 0.5, 4.2, 25], "600 K": [0.039, 0.39, 3.6, 25], "900 K": [0.032, 0.32, 3.0, 23]}, "c": {"300 K": [0.0069, 0.068, 0.77, 11], "600 K": [0.0087, 0.088, 0.94, 11], "900 K": [0.0097, 0.097, 1.0, 10]}}, "fermi_level_below_the_valence_band_top_eV": {"300 K": [-0.08, -0.02, 0.07, 0.27], "600 K": [-0.22, -0.1, 0.03, 0.25], "900 K": [-0.4, -0.22, -0.03, 0.22]}, "conductivity_mass_in_electron_masses": {"300 K": [0.77, 0.79, 0.91, 1.4], "600 K": [0.97, 0.98, 1.0, 1.4], "900 K": [1.1, 1.1, 1.2, 1.5]}, "seebeck_mass_in_electron_masses": {"300 K": [0.92, 0.93, 1.0, 1.5], "600 K": [1.1, 1.1, 1.1, 1.6], "900 K": [1.3, 1.3, 1.3, 1.7]}, "highest_power_factor_over_relaxation_time_1e10_W_per_m_K2_s": {"300 K": 4.9, "600 K": 16, "900 K": 34}, "doping_at_that_power_factor_per_cm3": {"300 K": 9e+19, "600 K": 1e+21, "900 K": 1e+21}, "seebeck_coefficient_at_that_power_factor_microvolt_per_K": {"300 K": 130, "600 K": 89, "900 K": 134}, "with_a_coefficient_of_at_least_100_microvolt_per_K": {"highest_power_factor_over_relaxation_time_1e10_W_per_m_K2_s": {"600 K": 15}, "doping_at_that_power_factor_per_cm3": {"600 K": 7e+20}, "seebeck_coefficient_at_that_power_factor_microvolt_per_K": {"600 K": 101}}, "gap_of_these_bands_eV": 2.67}, "structure": {"cell": {"a": 4.297, "c": 12.145}, "sites": [["Sr", "1a", 0, 0, 0], ["Sr", "1b", 0, 0, 0.5], ["Sr", "2h", 0.5, 0.5, 0.2545], ["Se", "1c", 0.5, 0.5, 0], ["S", "1d", 0.5, 0.5, 0.5], ["S", "2g", 0, 0, 0.2519]], "relaxed_in": "r²SCAN+rVV10", "starting_structure": "a calculated one from the Open Quantum Materials Database"}, "ground_state": {"method": "r²SCAN+rVV10", "program": "dft", "energy_above_hull_meV_per_atom": 9, "magnetic_order": "none"}, "notes_on_the_results": {"notes": ["The bands have a gap of 2.67 eV, against a gap of 2.77 eV without spin–orbit coupling.", "The sums count the calculated bands' states within 1.2 eV of the band edges, with BoltzTraP2's limit on the Fermi function's argument (fd._FD_XMAX) set to 60. For the second set, our script finds the mean squared velocity at each energy in bins of 0.005 meV, on up to eight randomly shifted k-meshes.", "BoltzTraP2 interpolated the bands from 333 k-points that symmetry leaves distinct, and misses further points near the edges by about 1 meV. The crystal's lattice planes lie up to 12.1 Å apart, so each k-point near a band edge was put on a line of 12 across the zone, at right angles to those planes. As a check, the sums were repeated with lines of half as many, and with a Fourier series that is smoother from one line to the next, each time with other random shifts. That changes the given tables of Seebeck coefficients and conductivities by 2% or less, with a coefficient's size taken as at least 86 μV/K and at most 500.", "The highest power factor is sought among the dopings of 10¹⁷ to 10²¹ per cm³ that give the coefficient the carriers' own sign, and leave the Fermi level within 0.5 eV of the gap. At 600 and 900 K it is still rising at one of those limits. At 600 K its coefficient is under 100 μV/K in size, so the carriers' own conduction of heat would leave a poor thermoelectric."]}, "run_times": {"this_property": ["r²SCAN single point, 2 runs (8 atoms): 6 s (50 k-points) and 8 s (243 k-points) on 4 vCPUs (AMD EPYC).", "r²SCAN single point with band energies, 2 runs (8 atoms, 50 k-points): 7 s (bands at 8 k-points) and 9 s (bands at 40 k-points) on 4 vCPUs (AMD EPYC).", "r²SCAN+SOC single point with band energies, 3 runs (8 atoms, 50 k-points): from 7 s (bands at 30 k-points) to 26 s (bands at 84 k-points) on 16 vCPUs, summing to 43 s.", "r²SCAN+SOC single point with band energies (8 atoms, 50 k-points, bands at 186 k-points): 3.2 min on 4 vCPUs (Intel Xeon).", "BoltzTraP2, band interpolation and Boltzmann transport, 3 runs (8 atoms, 13 bands): from 18 s (255 irreducible k-points) to 21 s (333 irreducible k-points) on 4 vCPUs (AMD EPYC), summing to 58 s.", "Together these used 30 vCPU-minutes."]}}